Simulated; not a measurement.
{"formula": "Tl3YI6", "space_group": "C2", "property": "relaxed structure and formation energy", "method": {"name": "r²SCAN+rVV10", "program": "our DFT code"}, "notes": ["A learned potential took the relaxation's first steps, and DFT finished it. No distortion of lower symmetry was looked for, except any that an order of spins or orbitals brings, so the crystal may be unstable against one.", "The values with spin–orbit coupling rest on a further run, with no atom moved. All the others leave it out. In our tests on six compounds, our DFT code and VASP differed by 0.01 eV per atom on average in the coupling's effect on the formation energy.", "The hull is built from a list of measured and predicted phases of these elements, in the same method. Most of those were relaxed by a learned potential and then loosely by DFT, which in a few left the potential's cell as it was.", "In our tests the cohesive energies of 22 transition metals missed by 0.4 eV per atom on average, and a compound carries its elements' errors in proportion.", "Without spin–orbit coupling, which lowers free atoms of Tl, Pb, Bi and Po, the cohesive energy is too high.", "A label such as Tl1 counts that element's sites, in the structure's order.", "The gap of a halide in r²SCAN+rVV10 is typically 25 to 35% too narrow, by our tests.", "With spin–orbit coupling a gap in r²SCAN+rVV10 is usually too narrow, so it needn't be nearer the real one than the gap without."], "values": {"formation_energy_eV_per_atom": -1.054, "energy_above_hull_meV_per_atom": 42, "cohesive_energy_eV_per_atom": 3.07, "band_gap_eV": 2.88, "gap_is_direct": false, "least_direct_gap_eV": 3.1, "density_g_per_cm3": 5.49, "volume_Å3_per_atom": 44.23, "magnetic_order": "none", "formation_energy_with_spin_orbit_eV_per_atom": -0.996, "band_gap_with_spin_orbit_eV": 2.49, "least_direct_gap_with_spin_orbit_eV": 2.69, "dimensions_of_bonding": 3, "is_polar": true, "nearest_neighbours_Å": {"Y–I": 3.03, "Tl–I": 3.38}, "neighbours": {"Tl1 and Tl2": "6 I at 3.42 to 3.51 Å [TlI₆ octahedron, angles 77 to 98°]", "Tl3": "6 I (2 at 3.38, 2 at 3.39 and 2 at 3.49 Å) [TlI₆ octahedron, angles 79 to 100°]", "Y": "6 I (2 at 3.03 and 4 at 3.05 Å) [YI₆ octahedron]", "I1, I2 and I3": "1 Y at 3.03 to 3.05 Å and 3 Tl at 3.38 to 3.51 Å"}, "lowest_mixture_of_other_formulas": [{"formula": "Tl2YI5", "space_group": "Pnma", "share_of_atoms": 0.8, "formation_energy_eV_per_atom": -1.189, "structure_is_from": "Alexandria"}, {"formula": "TlI", "space_group": "Cmcm", "share_of_atoms": 0.2, "formation_energy_eV_per_atom": -0.724, "structure_is_from": "the Materials Project"}], "energy_above_that_mixture_meV_per_atom": 42}, "structure": {"cell": {"a": 8.304, "b": 14.623, "c": 7.904, "beta": 112.82}, "sites": [["Tl", "2a", 0, 0, 0], ["Tl", "2a", 0, 0.3413, 0], ["Tl", "2b", 0, 0.8461, 0.5], ["Y", "2a", 0, 0.6691, 0], ["I", "4c", 0.2145, 0.6677, 0.763], ["I", "4c", 0.2436, 0.8137, 0.2461], ["I", "4c", 0.2358, 0.5255, 0.2515]], "relaxed_in": "r²SCAN+rVV10", "before_relaxation": {"source": "a calculated one, made by putting other elements into a structure from the Materials Project or the Crystallography Open Database and relaxing it with the learned potential PET-OMat", "space_group": "C2", "cell": {"a": 8.619, "b": 14.703, "c": 8.437, "beta": 110.68}, "sites": [["Tl", "2a", 0, 0, 0], ["Tl", "2a", 0, 0.3342, 0], ["Tl", "2b", 0, 0.8352, 0.5], ["Y", "2a", 0, 0.6633, 0], ["I", "4c", 0.2063, 0.6652, 0.7703], ["I", "4c", 0.2226, 0.8105, 0.2243], ["I", "4c", 0.2254, 0.5182, 0.224]]}}, "notes_on_the_results": {"notes": ["Through their 6 I, Tl1 and Tl2 each share edges with 5 Tl and 3 Y, and corners with 2 Tl (Tl–I–Tl 165 to 168°). Through its 6 I, Tl3 shares edges with 4 Tl and 2 Y, and corners with 4 Tl (Tl–I–Tl 165 to 168°) and 2 Y. Through its 6 I, Y shares edges with 8 Tl, and corners with 2 Tl.", "The formation energy is relative to hcp Tl, hcp Y (ferromagnetic in r²SCAN+rVV10, unlike the real metal; the moments lower that metal by about 40 meV per Y atom) and solid I₂.", "Another structure of this formula, one built by analogy with a form of Tl₃BiI₆, in space group P2_1/c, lies 34 meV per atom below the crystal. That structure has a formation energy of −1.088 eV per atom and 39.7 Å³ per atom, and is listed with 40 atoms in its primitive cell. On its own mesh of k-points, that structure's gap is 3.0 eV in r²SCAN+rVV10.", "No moments survive from a start with parallel spins.", "The band gap is indirect, from the zone-boundary point k = (0, 1, 0) to Γ. The least direct gap lies at the zone-boundary point k = (0, 1, 0). Here k is in the reciprocal axes of the conventional cell."], "on_the_method": {"known_error": "On compounds with a large volume per atom in our tests, it missed measured formation enthalpies by 0.06 eV per atom and volumes by 1.7% on average. Its competing phases and elements may have used any of our builds. Put on one zero, their energies agreed within 0.13 meV per atom in nine of ten, but about one magnetic run in fifty ended in another state."}}, "run_times": {"relaxation_and_ground_state": ["The learned potential PET-MAD, first guess at the structure, which DFT may not use (10 atoms): 16 s on 4 vCPUs (AMD EPYC).", "Our DFT code, r²SCAN+rVV10 single point, 2 runs (10 atoms): 22 s (20 k-points) and 44 s (3×3×3 k-mesh, spin-polarised) on 4 vCPUs (Intel Xeon).", "Our DFT code, r²SCAN+rVV10 relaxation, 3 runs (10 atoms): from 11 s (3×3×3 k-mesh, 2 steps) to 29 s (3×3×3 k-mesh, 7 steps) on 16 vCPUs (Intel Xeon), summing to 60 s.", "Our DFT code, r²SCAN+rVV10 single point with band energies (10 atoms, 3×3×3 k-mesh, bands at 67 k-points): 16 s on 16 vCPUs (Intel Xeon).", "Our DFT code, r²SCAN+rVV10 single point with band energies (10 atoms, 3×3×3 k-mesh, bands at 10 k-points): 29 s on 4 vCPUs (Intel Xeon).", "Our DFT code, r²SCAN+rVV10+SOC single point with band energies, 2 runs (10 atoms, 20 k-points): 21 s (bands at 10 k-points) and 48 s (with a search for the band edges over many further k-points) on 16 vCPUs (Intel Xeon).", "Together these used 46 vCPU-minutes."]}}